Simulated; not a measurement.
{"formula": "Zr3Ge", "space_group": "P4_2/n", "property": "dilute substitutional solute", "of": {"solute": "B", "on_the_site_of": "Ge"}, "method": {"name": "r²SCAN supercell, relaxed in a fixed cell and corrected for its strain", "program": "dft", "known_error": "In pure non-magnetic metals, plain r²SCAN missed 22 measured heats of solution by 0.13 eV on average and up to 0.5, 32 changes of volume by 0.6 Å³ and up to 3.8, with transition metals' the worst, and 18 bindings with a vacancy by 0.07 eV and up to 0.2, and all three heats at saturation were 0.3 to 0.7 eV too high; no compound was checked."}, "notes": ["One atom of B took the place of one of Ge in a supercell of 64 atoms that repeats every 11.0 Å, and the atoms were relaxed in the fixed cell."], "structure": {"origin_choice": 2, "cell": {"a": 11.108, "c": 5.475}, "sites": [["Zr", "8g", 0.0342, 0.5701, 0.2425], ["Zr", "8g", 0.1106, 0.2229, 0.0287], ["Zr", "8g", 0.1434, 0.6682, 0.7174], ["Ge", "8g", 0.0454, 0.2083, 0.5371]], "relaxed_in": "r²SCAN", "starting_structure": "a calculated one from the Materials Project"}, "values": {"replaces": "Ge", "heat_of_solution_from_its_element_eV": -0.78, "chemical_potential_of_the_replaced_atom_for_that_heat_from_its_element_eV": -2.42, "heat_of_solution_at_saturation_eV": 0.82, "change_of_volume_Å3_per_solute_atom": -11.4}, "ground_state": {"method": "r²SCAN", "program": "dft", "energy_above_hull_meV_per_atom": 8, "magnetic_order": "none"}, "notes_on_the_results": {"notes": ["Its heat of solution on Ge is −0.78 eV, counted from α-rhombohedral B (space group R-3m), so dissolving it gives off heat. That is for the growth of the host that favours the solute most, with a chemical potential, counted from the element at 0 K, of −2.42 eV for Ge, in equilibrium with elemental Zr and solid Zr₂Ge (structure by analogy). At saturation the heat on Ge is 0.82 eV, with chemical potentials, counted from the elements at 0 K, of −1.59 eV for B and −2.42 eV for Ge, in equilibrium with elemental Zr, solid Zr₂Ge (structure by analogy) and solid ZrB₂ from the Materials Project. That heat depends on how stable solid Zr₂Ge really is, for which only a predicted structure was used. The higher the heat at saturation, the less dissolves there. The other elements' sites weren't calculated, and may be cheaper.", "Relaxing moves the nearest atoms: 9 Zr by 0.04 to 0.16 Å inwards. The B ends 0.03 Å off the site, and as nearest neighbours has 9 Zr at 2.63 to 2.86 Å. By the cell's stress and the host's bulk modulus, each atom of B would shrink the crystal by 11.4 Å³, or 54% of a mean atom's volume. For the fixed cell's strain, 0.02 eV has been taken off its energy there. This state has no moments, and no run started with one on the solute.", "No site between the atoms was calculated, and B usually prefers one in a metal. The cell was relaxed again after the B had been pushed 0.3 Å off its place, so that no symmetry could hold it. That gained no more than 0.02 eV. A lower form may still have been missed. Zero-point motion and the entropy of vibrations are left out."]}, "run_times": {"this_property": ["Choice of a supercell: 3 s on 16 vCPUs (Intel Xeon).", "r²SCAN single point (32 atoms, 216 k-points): 95 s on 4 vCPUs (Intel Xeon 6975P-C).", "r²SCAN single point, 4 runs: from 29 s (32 atoms, 216 k-points) to 23 min (64 atoms, 3×3×3 k-mesh, spin-polarised) on 16 vCPUs (AMD EPYC), summing to 28 min.", "r²SCAN relaxation in a fixed cell, 3 runs (64 atoms, 3×3×3 k-mesh): from 2.0 min (4 steps) to 3.0 min (6 steps) on 16 vCPUs (AMD EPYC), summing to 7.6 min.", "Together these used 9.7 vCPU-hours.", "Its runs, timed or not, include those on the perfect crystal, but not any shared ones behind its elements' energies and its competing phases."]}}